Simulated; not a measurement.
{"formula": "BaV2SbO8", "space_group": "P-3", "property": "Mössbauer parameters", "of": {"nucleus": "121Sb"}, "method": {"name": "r²SCAN", "program": "dft", "known_error": "In our tests its isomer shifts missed 16 measured ones by 0.5 mm/s on average, and its quadrupole couplings missed 83 measured ones of various elements, three of them Sb's, by 10% in the median."}, "notes": ["The parameters are for atoms at rest. Velocities are for the γ ray of 37.13 keV. They are calculated without the U, on the structure and in the magnetic order that r²SCAN+U gave. The coupling is eQVzz, for the ground level's tabulated quadrupole moment Q of −543 mb (Stone, IAEA, INDC(NDS)-0833, 2021).", "The hyperfine field rests on the calculated magnetic order, leaves out its orbital and dipolar parts, and isn't given as a value. At Sb in Pd₂MnSb it was 15% too large (Phys. Rev. C 13, OSTI 7362589).", "The isomer shift is against InSb, from the density at the nucleus by a straight line that is fitted to the measured shifts of 16 sites. In our tests that line put InSb itself at +0.47 mm/s, and not at zero. How well it ranks similar crystals hasn't been tested.", "Spin–orbit coupling is left out, which can move the gradients at and beside Sb. In our tests it moved some heavy elements' by next to nothing, and Bi's in Bi₂Se₃ by over half.", "The gradients are those of the magnetic state, whose order, uneven filling of the orbitals or slight distortion can give a site a gradient or an asymmetry that the structure's symmetry forbids.", "The remaining notes are on the crystal's structure and ground state.", "r²SCAN+U can choose the wrong magnetic order, or give one to a crystal that really has none."], "caution": "The crystal's structure or ground state is in some doubt; see the notes after the results.", "structure": {"cell": {"a": 5.353, "c": 7.458}, "sites": [["Ba", "1a", 0, 0, 0], ["V", "2d", "1/3", "2/3", 0.2627], ["Sb", "1b", 0, 0, 0.5], ["O", "2d", "1/3", "2/3", 0.0417], ["O", "6g", 0.0633, 0.3229, 0.3309]], "relaxed_in": "r²SCAN+U (U = 1 eV on V)", "starting_structure": "a calculated one from the Alexandria database"}, "values": {"sites": {"Sb": {"isomer_shift_mm_per_s": 2.71, "quadrupole_coupling_mm_per_s": 1.49, "Vzz_1e21_V_per_m2": -3.4, "asymmetry": 0, "Vzz_axis": "along c", "contact_hyperfine_field_T": null}}}, "ground_state": {"method": "r²SCAN+U", "program": "dft", "energy_above_hull_meV_per_atom": 97, "magnetic_order": "ferromagnetic", "kind_of_order_is_decided_in_this_method": false}, "notes_on_the_results": {"notes": ["At Sb the calculation gives a contact hyperfine field of +344.7 T, counted as positive along the crystal's net spin moment.", "By Löwdin's projections, Sb's valence shell holds 1.18 s and 1.69 p electrons, of which the p orbital along the axis of Vzz holds 0.57 electrons, and the two across it 0.56 each on average. These counts move charge from anions to cations, so they compare only between sites with like neighbours, and to about 0.03 electron. In our tests an imbalance of under 0.2 electron followed the gradient poorly. In a few test crystals an s electron was worth about −19 mm/s of shift, and a p electron +1.", "The remaining notes are on the crystal's structure and ground state.", "The magnetic order is undecided, since the lowest states are too close to rank with confidence.", "The electrons with a U may settle in several states, and this is the lowest that a search found in this cell.", "The crystal comes out as a metal with its U, which suits insulators: a U favours moments, and an order of charges or orbitals that would open a gap can be missed."]}, "run_times": {"this_property": ["r²SCAN single point (12 atoms, 48 k-points, spin-polarised): 3.8 min on 4 vCPUs (Intel Xeon).", "r²SCAN single point, 2 runs (12 atoms, 486 k-points, spin-polarised): 17 to 34 s each on 16 vCPUs.", "r²SCAN single point with electric field gradients, 2 runs (12 atoms, spin-polarised): 27 s (486 k-points) and 46 s (1,029 k-points) on 16 vCPUs (AMD EPYC).", "Together these used 48 vCPU-minutes."]}}